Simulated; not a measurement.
{"formula": "Y4TiSi2O9F6", "space_group": "Cmcm", "property": "elastic stiffness", "method": {"name": "r²SCAN, from the stresses under strains of about 1% with the atoms relaxed, at 0 K", "program": "dft", "known_error": "In our tests of r²SCAN on semiconductors and insulators without moments, the bulk modulus was typically 6% from the measured one (167 crystals), and the shear modulus 4%, mostly too high (57)."}, "notes": ["The constants are the independent ones, in Voigt's notation, with x along a and y in the plane of a and b.", "The first three moduli are a polycrystal's, as Hill's means of Reuss's and Voigt's bounds, and they give the sound speeds and the Debye temperature. The hydrostatic bulk modulus is a single crystal's, in the limit of zero pressure. The minimum conductivity is Cahill's estimate of what vibrations alone would carry in the same solid fully disordered, at high temperature, and isn't the crystal's.", "An elastically stable crystal can still have unstable vibrations.", "The remaining notes are on the crystal's structure and ground state.", "In a wide-gap oxide of Ti, V, Nb, Ta, Mo or W, the gap in r²SCAN is typically 0 to 15% below the measured edge of absorption, by our tests."], "structure": {"cell": {"a": 14.89, "b": 10.583, "c": 7.05}, "sites": [["Y", "8g", 0.1301, 0.2071, 0.25], ["Y", "8g", 0.1462, 0.5645, 0.25], ["Ti", "4a", 0, 0, 0], ["Si", "8g", 0.157, 0.8797, 0.25], ["O", "4c", 0, 0.0631, 0.25], ["O", "8g", 0.2086, 0.0147, 0.25], ["O", "8g", 0.2189, 0.7533, 0.25], ["O", "16h", 0.0942, 0.1268, 0.5573], ["F", "4c", 0, 0.3042, 0.25], ["F", "4c", 0, 0.5898, 0.25], ["F", "16h", 0.1417, 0.3873, 0.0618]], "relaxed_in": "r²SCAN", "starting_structure": "a calculated one from the Materials Project"}, "values": {"bulk_modulus_GPa": 138, "shear_modulus_GPa": 61.7, "young_modulus_GPa": 161, "poisson_ratio": 0.3, "elastically_stable": true, "elastic_constants_GPa": {"C11": 275, "C12": 70.7, "C13": 76.6, "C22": 238, "C23": 81.7, "C33": 270, "C44": 54.4, "C55": 33.9, "C66": 57.4}, "density_g_per_cm3": 4.29, "hydrostatic_bulk_modulus_GPa": 137, "bulk_modulus_bounds_GPa": [137, 138], "shear_modulus_bounds_GPa": [57.4, 66.1], "universal_anisotropy_index": 0.76, "bulk_over_shear_modulus": 2.23, "young_moduli_along_x_y_z_GPa": [242, 204, 231], "linear_compressibilities_along_x_y_z_per_TPa": [2.31, 2.76, 2.21], "longitudinal_sound_speed_km_per_s": 7.16, "transverse_sound_speed_km_per_s": 3.79, "mean_sound_speed_km_per_s": 4.24, "debye_temperature_K": 542, "minimum_lattice_thermal_conductivity_W_per_m_K": 1.5}, "ground_state": {"method": "r²SCAN", "program": "dft", "energy_above_hull_meV_per_atom": 0, "magnetic_order": "none"}, "run_times": {"this_property": ["r²SCAN relaxation in a fixed cell for the elastic constants, 7 runs (44 atoms, 36 k-points): from 21 s (2 steps) to 69 s (5 steps) on 16 vCPUs (AMD EPYC), summing to 5.6 min."]}}